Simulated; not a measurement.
{"formula": "Al2SiO5", "space_group": "P-1", "property": "point defect", "of": {"defect": "Mg on Al's site", "site": ["Al", "2i", 0.4504, 0.7028, 0.6988]}, "method": {"name": "r²SCAN supercell at one k-point, searched from several starting structures in PBEsol, corrected for its size, and set against HSE06's band edges, with the energies of the states that are stable or nearly so from a larger supercell of 224 atoms", "program": "VASP 6.6.1, with our DFT code for the band edges and the permittivity, and pydefect 0.10.1 for the correction", "known_error": "Twenty-four acceptors' levels were 0.26 eV from measured ones on average, and mostly too deep, and localised holes were up to 0.8 eV too deep; formation energies were 0.5 eV off for Schottky and Frenkel pairs, nearly all in halides, and a like calculation of neutral oxygen vacancies was 0.8 eV off; those tests had no larger supercell, with which 21 acceptors' error fell from 0.22 to 0.16 eV."}, "notes": ["Only the nearest neighbours are listed, so longer bonds may be left out. An element's sites are numbered in the order in which the structure lists them. HSE06 often makes so wide a gap too narrow, by a few tenths of an eV or, in the widest, by over 2 eV, so levels may lie further from one edge or both than is given, and one just inside the true gap may be missed. The edges' error also passes into the formation energies of charged states, and of those with a shallow or localised carrier.", "The remaining notes are on the crystal's structure and ground state.", "The gap in r²SCAN is typically 20 to 30% too narrow, by our tests."], "caution": "Some of these results are doubtful; see the notes after them.", "structure": {"cell": {"a": 5.572, "b": 7.126, "c": 7.851, "alpha": 74, "beta": 89.98, "gamma": 78.88}, "sites": [["Al", "2i", 0.042, 0.3246, 0.296], ["Al", "2i", 0.1405, 0.9004, 0.3864], ["Al", "2i", 0.3357, 0.1115, 0.083], ["Al", "2i", 0.4504, 0.7028, 0.6988], ["Si", "2i", 0.2065, 0.7037, 0.065], ["Si", "2i", 0.3106, 0.2912, 0.6684], ["O", "2i", 0.0344, 0.2911, 0.0533], ["O", "2i", 0.0711, 0.2823, 0.5547], ["O", "2i", 0.1392, 0.8785, 0.6307], ["O", "2i", 0.1669, 0.8914, 0.1524], ["O", "2i", 0.2558, 0.4983, 0.2309], ["O", "2i", 0.2555, 0.501, 0.7249], ["O", "2i", 0.3192, 0.1223, 0.3151], ["O", "2i", 0.3711, 0.1094, 0.8532], ["O", "2i", 0.4352, 0.7167, 0.9354], ["O", "2i", 0.4549, 0.7249, 0.4546]], "relaxed_in": "r²SCAN", "starting_structure": "a measured one from the Crystallography Open Database"}, "values": {"host_band_gap_eV": 7.7, "stable_charges": [0, -1], "further_charges_may_be_stable": true, "transition_levels": [{"charges": "0/-1", "above_valence_band_eV": 1.49, "below_conduction_band_eV": 6.21, "kind": "hole localised at the defect"}], "formation_energy_with_fermi_level_at_valence_band_top_eV": {"+1": 2.82, "0": 1.84, "-1": 3.34}, "formation_energy_with_fermi_level_in_mid_gap_eV": -0.51, "growth_for_these_energies": {"favours_the_defect": "most", "chemical_potentials_from_elements_at_0_K_eV": {"Mg": -5.14, "Al": -6.62}, "in_equilibrium_with": ["O₂ gas at 1000 K and 1 bar", "solid MgAl₂O₄ from the Materials Project", "solid MgSiO₃ from the Materials Project"]}, "unpaired_electrons": {"0": 1, "-1": 0}, "capture_of_a_carrier": {"charge_before": 0, "captures": "electron", "zero_phonon_line_eV": 6.21, "relaxation_energy_eV": 1.46, "mean_phonon_energy_meV": 86, "huang_rhys_factor": 17.1, "classical_barrier_to_nonradiative_capture_eV": 3.85, "emission_peak_if_radiative_eV": 4.74, "emission_width_at_300_K_eV": 0.86}}, "ground_state": {"method": "r²SCAN", "program": "our DFT code", "energy_above_hull_meV_per_atom": 0, "magnetic_order": "none"}, "notes_on_the_results": {"notes": ["Charges from +1 to −1 were calculated, in a supercell of 96 atoms whose images lie 9.6 Å apart. There, at one mean-value k-point, away from Γ, VASP relaxed 81 defect structures with PBEsol, and then, with r²SCAN, the best at each charge that the defect held. A relaxation stops, often at its first step in the second functional, once it is predicted to gain under 4 meV more in the first or 8 meV in the second, and that gain is counted. One that runs out of steps may have up to 50 meV left. The size correction (after Kumagai and Oba) uses a static permittivity of 7.7 to 8.3 by axis. Each of three sites of Al had its own search through the charges. The numbers here are for the site Al4, on which the defect costs least in r²SCAN, to within 0.05 eV, at a charge of 0. Of the four sites that Al has, only three were calculated.", "Aligned by the mean electrostatic potential, HSE06's valence-band top lies 0.93 eV below r²SCAN's, and its conduction-band bottom 0.14 eV above r²SCAN's, whose gap is 6.63 eV with the supercell's settings. Unless it is said below, a deep level stays put while those edges move, so its depth changes by that edge's shift.", "With r²SCAN, VASP also relaxed the states that are stable or nearly so in a larger supercell, of 224 atoms whose images lie 13.2 Å apart, and corrected them likewise. That changed their energies by +0.01 eV at 0 with the hole trapped and +0.02 eV at −1. The results include those changes, while the structures, the relaxation that follows a capture and any other state's energy are the first cell's. Counting from the valence-band top, the first cell alone gave (0/−1) at 1.48 eV.", "At the level (0/−1) the hole is localised on a single O (one with 1 Al, 1 Mg and 1 Si neighbours). Its energy is taken from the orbital that it empties, in the distorted cell with that orbital filled, since r²SCAN would spread it out, and moves with the valence-band top from r²SCAN to HSE06. It isn't known whether the defect can turn positive, since no starting structure put a second hole into the first one's distortion.", "At a charge of −1, it has 6 O at 1.99 to 2.05 Å, where Al had 6 O at 1.88 to 1.94 Å. At a charge of 0 the defect has the localised hole. 80% of its orbital is on one O, with 7% on another O nearby. The first O's bond to Si, of 1.60 Å, lengthens by 0.10 Å, its bond to Al, of 1.87 Å, lengthens by 0.19 Å, and its bond to Mg, of 1.99 Å, lengthens by 0.08 Å.", "At a charge of 0 the defect can capture an electron from the conduction-band bottom, which frees 6.21 eV. The atoms then move, by 1.5 amu^½ Å in mass-weighted distance, and give 1.46 eV to phonons, so the emission peaks at 4.74 eV. Of that relaxation, 0.43 eV is the correction for the cell's size, mostly for the ions' polarisation beyond it. The motion and its forces are only those within the cell. By the forces that set off that motion, the phonons' mean energy is 86 meV, and so the Huang–Rhys factor is 17. That makes the band 0.83 eV wide at half its height in the cold, and 0.86 eV at 300 K. The two states' parabolas cross 3.8 eV up, which is the classical barrier to capture without light. Any error in HSE06's gap passes into these energies. Stiff modes rule the phonons' mean energy, so the Huang–Rhys factor is a lower bound. In our tests in GaN, this method's emission peaks were 0.15 to 0.9 eV too low.", "The levels on the other sites are only for information, and are from r²SCAN's energies in the first supercell, counted from HSE06's valence-band top. On Al1 it costs 0.20 eV more in mid-gap, and has (0/−1) at 1.71 eV. On Al3 it costs 0.31 eV more in mid-gap, and has (0/−1) at 1.70 eV.", "By this method a hole also traps itself in the perfect crystal, by 0.80 eV, so no more than the rest of its depth binds it to the defect.", "O₂ is taken as no richer than at 1000 K and 1 bar, and all else is at 0 K. With the Fermi level less than 4.36 eV below the conduction-band bottom its energy is below zero, so it would form until it had pushed the Fermi level back."]}, "run_times": {"this_property": ["Our DFT code, r²SCAN single point (32 atoms, 36 k-points): 6 s on 16 vCPUs (AMD EPYC).", "Our DFT code, HSE06 single point with band energies (32 atoms, 24 k-points, bands at 5 k-points): 2.2 min on 16 vCPUs (AMD EPYC).", "Our DFT code, r²SCAN single point with band energies (32 atoms, 72 k-points, bands at 4 k-points): 13 s on 16 vCPUs (AMD EPYC).", "Our DFT code, r²SCAN DFPT Γ-point phonons, permittivity and Born charges with their ground state (32 atoms, 36 k-points, further k-points of its own for the field's response): 88 s on 16 vCPUs (AMD EPYC).", "pydefect, finite-size charge corrections, 105 runs: 2 to 4 s each on 4 vCPUs (AMD EPYC), summing to 4.3 min.", "Its runs, timed or not, include those on the perfect crystal, and any on an element, but not those behind its hull of competing phases."]}}